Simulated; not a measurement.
{"formula": "Rb2Ni3F8", "space_group": "C2/m", "property": "electric field gradients and quadrupole couplings", "method": {"name": "r²SCAN+U (U = 2.4 eV on Ni)", "program": "our DFT code", "known_error": "In our tests on 74 crystals, none a known magnet or with a U, 83 quadrupole couplings lay typically 10% from the measured ones, but small ones can be far off, and in four salts with nearly degenerate d orbitals Fe's Mössbauer splittings were mostly 1.6 to 3 times too large."}, "notes": ["The gradients are for atoms at rest. Vzz is the tensor's principal value of largest size. A coupling is the size of eQVzz/h, for the isotope's tabulated quadrupole moment Q (Stone, IAEA, INDC(NDS)-0833, 2021). A site's number counts its element's sites in the structure's order.", "The gradients are those of the magnetic state, whose order, uneven filling of the orbitals or slight distortion can give a site a gradient or an asymmetry that the structure's symmetry forbids. Where it makes a site's atoms differ, the largest is given. An NQR line leaves out the hyperfine field of that order, which would split it.", "The remaining notes are on the crystal's structure and ground state.", "In our tests on five chlorides and bromides, the gap in r²SCAN with a U was up to 1.5 eV too narrow. We have tested no fluoride, whose gap may be several eV too narrow.", "r²SCAN+U can choose the wrong magnetic order, or give one to a crystal that really has none."], "caution": "Some of these results are doubtful; see the notes after them.", "structure": {"cell": {"a": 13.051, "b": 6.219, "c": 5.345, "beta": 108.12}, "sites": [["Rb", "4i", 0.2727, 0, 0.8244], ["Ni", "2a", 0, 0, 0], ["Ni", "4h", 0, 0.2557, 0.5], ["F", "4i", 0.0849, 0, 0.398], ["F", "4i", 0.4058, 0, 0.5346], ["F", "8j", 0.085, 0.2199, 0.8785]], "relaxed_in": "r²SCAN+U (U = 2.4 eV on Ni)", "starting_structure": "a calculated one from the Alexandria database"}, "values": {"sites": {"Rb": {"Vzz_1e21_V_per_m2": -8.75, "asymmetry": 0.36, "Vzz_axis": "at 53° to its shortest bond (to F)", "isotope": "87Rb", "quadrupole_coupling_size_MHz": 28.3, "highest_NQR_line_MHz": 14.4}, "Ni1": {"Vzz_1e21_V_per_m2": 4.52, "asymmetry": 0.07, "isotope": "61Ni", "quadrupole_coupling_size_MHz": 17.7, "highest_NQR_line_MHz": 8.86}, "Ni2": {"Vzz_1e21_V_per_m2": -2.77, "asymmetry": 0.35, "isotope": "61Ni", "quadrupole_coupling_size_MHz": 10.8, "highest_NQR_line_MHz": 5.53}, "F1": {"Vzz_1e21_V_per_m2": -3.18, "asymmetry": 0.06}, "F2": {"Vzz_1e21_V_per_m2": -6.93, "asymmetry": 0.77}, "F3": {"Vzz_1e21_V_per_m2": -6.75, "asymmetry": 0.73}}}, "ground_state": {"method": "r²SCAN+U", "program": "our DFT code", "energy_above_hull_meV_per_atom": 57, "magnetic_order": "ferromagnetic", "kind_of_order_is_decided_in_this_method": false}, "notes_on_the_results": {"notes": ["The gradient at Ni1 and Ni2 is less sure than the known error says. In our repeats of gradients over 0.3 × 10²¹ V/m² that passed our other checks, our DFT code's and VASP's sizes differed by over a quarter at 17 of 48 sites of Ni and 12 of 44 of Ir, against 4% of all others.", "The remaining notes are on the crystal's structure and ground state.", "The magnetic order is undecided, since the lowest states are too close to rank with confidence.", "The gap depends on the order: in r²SCAN+U and on the same k-points, another state, with opposed spins and no net moment, has a gap that is 0.12 eV wider."]}, "run_times": {"this_property": ["Our DFT code, r²SCAN+U single point with electric field gradients (13 atoms, 216 k-points, spin-polarised): 39 s on 16 vCPUs (AMD EPYC)."]}}